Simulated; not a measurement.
{"formula": "Pt9ZnIn2", "space_group": "P4/mmm", "property": "Bader charges", "method": {"name": "r²SCAN, with Bader's analysis of the density", "program": "our DFT code", "known_error": "In our tests on over 100 crystals, our DFT code's and VASP's mean charges of an element differed by 0.01 e in the median, and by about 0.3 e at most, in perchlorates, where our DFT code's match a calculation with all the electrons."}, "notes": ["Sites are numbered by element in the order of the structure's list, and are given only where an element's atoms differ by 0.05 e or more.", "A Bader charge is not an oxidation state: in a salt it's usually smaller, and in an alloy it also counts how the atoms share the space.", "Our own script averages the atoms' charges, and gives any maximum of the density on a bond between two like atoms of a non-metal or metalloid to those atoms.", "Electrons between the atoms, as in an electride, count as an atom's unless the density has a maximum there.", "The values leave out spin–orbit coupling."], "structure": {"cell": {"a": 3.979, "c": 11.909}, "sites": [["Pt", "1a", 0, 0, 0], ["Pt", "2e", 0, 0.5, 0.5], ["Pt", "2g", 0, 0, 0.3295], ["Pt", "4i", 0, 0.5, 0.1581], ["Zn", "1c", 0.5, 0.5, 0], ["In", "2h", 0.5, 0.5, 0.3288]], "relaxed_in": "r²SCAN", "starting_structure": "a calculated one from the Alexandria database"}, "values": {"mean_charges_e": {"Pt": -0.35, "Zn": 0.81, "In": 1.15}, "charges_of_unlike_sites_e": {"Pt1": -0.22, "Pt2": -0.38, "Pt3": -0.41, "Pt4": -0.33}, "mean_basin_volumes_Å3": {"Pt": 17.0, "Zn": 9.8, "In": 12.7}}, "ground_state": {"method": "r²SCAN", "program": "our DFT code", "energy_above_hull_meV_per_atom": 5, "magnetic_order": "none"}, "run_times": {"this_property": ["Our DFT code, r²SCAN single point with Bader charges (12 atoms, 486 k-points): 54 s on 4 vCPUs (Intel Xeon)."]}}